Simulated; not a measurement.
{"formula": "K3PO3S", "space_group": "R3c", "property": "effective masses", "method": {"name": "r²SCAN without spin–orbit coupling or phonons, as the bare bands' conductivity masses, averaged over each edge's carriers at 300 K", "program": "The DFT code and BoltzTraP2 26.3.1", "known_error": "We have no test on bands as narrow as its holes', whose masses depend strongly on the functional, and whose real carriers often hop as small polarons, while in our tests the electrons' masses of 12 semiconductors were 8% off HSE06's."}, "notes": ["A carrier's mass is the harmonic mean over directions.", "The distance to the next band is the least at one k-point, among the states within 0.1 eV of the edge.", "A density-of-states mass gives the effective density of states at 300 K, and can lie under the conductivity mass where a band isn't parabolic.", "The remaining notes are on the crystal's structure and ground state.", "The gap in r²SCAN is typically 20 to 30% too narrow, by our tests."], "caution": "Some of these results are doubtful; see the notes after them.", "structure": {"cell": {"a": 9.295, "c": 13.035}, "sites": [["K", "18b", 0.0015, 0.311, 0], ["P", "6a", 0, 0, 0.2887], ["O", "18b", 0.0081, 0.1616, 0.8237], ["S", "6a", 0, 0, 0.1262]], "relaxed_in": "r²SCAN", "starting_structure": "a calculated one, made by putting other elements into a structure from the Materials Project or the Crystallography Open Database and relaxing it with the learned potential PET-OMat"}, "values": {"electron_mass_mₑ": 0.47, "electron_masses_by_direction_mₑ": {"in the ab plane": 0.5, "along c": 0.42}, "electron_density_of_states_mass_mₑ": 0.46, "effective_density_of_conduction_states_at_300_K_per_cm3": 7.9e+18, "conduction_bottom_at": "Γ", "distance_to_the_next_conduction_band_eV": 1.05, "hole_mass_mₑ": 26, "hole_masses_by_direction_mₑ": {"in the ab plane": 33, "along c": 18}, "hole_density_of_states_mass_mₑ": 22, "effective_density_of_valence_states_at_300_K_per_cm3": 2.7e+21, "valence_top_at": "Γ", "distance_to_the_next_valence_band_eV": 0.0}, "ground_state": {"method": "r²SCAN", "program": "dft", "energy_above_hull_meV_per_atom": 12, "magnetic_order": "none"}, "notes_on_the_results": {"notes": ["Two bands meet at the valence top, to within 5 meV.", "A check of the slopes at some points suggests that the interpolation makes the holes about 8% too heavy.", "The remaining notes are on the crystal's structure and ground state.", "The crystal lies 12 meV per atom above another structure of this formula, one from OQMD in space group P2_1/m."]}, "run_times": {"this_property": ["r²SCAN single point with band energies, 2 runs (16 atoms, 32 k-points): 9 s (bands at 3 k-points) and 27 s (bands at 26 k-points) on 4 vCPUs.", "r²SCAN single point with band energies, 4 runs (16 atoms, 32 k-points): from 7 s (bands at 60 k-points) to 19 s (bands at 320 k-points) on 16 vCPUs, summing to 62 s.", "BoltzTraP2, band interpolation and Boltzmann transport (16 atoms, 5 bands, 120 irreducible k-points): 6 s on 4 vCPUs (Intel Xeon).", "Together these used 19 vCPU-minutes."]}}